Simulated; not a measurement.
{"formula": "NaLiYb2F8", "space_group": "Cmcm", "property": "a calculation that gave no result", "of": {"calculation": "harmonic phonons", "settings": {"functional": "r2SCAN"}}, "method": {"name": "harmonic phonons, for the crystal as relaxed in r²SCAN", "program": "dft"}, "notes": ["The remaining notes are on the crystal's structure and ground state.", "r²SCAN binds trivalent Yb too weakly, by about 0.6 eV for each Yb atom beyond its usual error, and divalent YbCl₂ by 0.4, in our tests against measurement. It also puts Yb's filled 4f levels too high, which narrows the gap of a compound of divalent Yb or closes it.", "Beside the open 4f shell of trivalent Ce, Eu or Yb, the gap in r²SCAN usually opens at the 4f levels, and was 4 to 8 times too narrow in our tests on five oxides.", "With spin–orbit coupling a gap in r²SCAN is usually too narrow, so it needn't be nearer the real one than the gap without.", "r²SCAN can choose the wrong magnetic order, or give one to a crystal that really has none."], "caution": "The crystal's structure or ground state is in some doubt; see the notes after the results.", "structure": {"cell": {"a": 10.312, "b": 8.193, "c": 6.941}, "sites": [["Na", "4c", 0, 0.3412, 0.25], ["Li", "4a", 0, 0, 0], ["Yb", "8g", 0.1873, 0.7368, 0.25], ["F", "4c", 0, 0.6099, 0.25], ["F", "4c", 0, 0.9141, 0.25], ["F", "8g", 0.2185, 0.4733, 0.25], ["F", "16h", 0.1375, 0.2004, 0.0507]], "relaxed_in": "r²SCAN", "starting_structure": "a measured one from the Crystallography Open Database"}, "ground_state": {"method": "r²SCAN", "program": "dft", "energy_above_hull_meV_per_atom": 15, "magnetic_order": "ferromagnetic", "kind_of_order_is_decided_in_this_method": false}, "notes_on_the_results": {"notes": ["It was stopped before it finished.", "The remaining notes are on the crystal's structure and ground state.", "The magnetic order is undecided, since the lowest states are too close to rank with confidence."]}, "run_times": {"this_calculation": ["r²SCAN single point, 26 runs (spin-polarised): from 2.5 min to 54 min (both of those: 24 atoms, 128 k-points) on 16 vCPUs, summing to 11 h.", "r²SCAN single point, 54 runs (48 atoms, 64 k-points, spin-polarised): 42 min to 2.0 h each on 32 vCPUs, summing to 65 h.", "r²SCAN single point, with its SCF unconverged, 147 runs (spin-polarised): from 7.2 min (24 atoms, 128 k-points) to 76 min (48 atoms, 64 k-points) on 16 vCPUs, summing to 88 h.", "PBEsol+U single point, 4 runs (24 atoms, spin-polarised): from 15 s (3×3×3 k-mesh, light settings) to 82 s (36 k-points) on 4 vCPUs (AMD EPYC), summing to 2.5 min.", "PBEsol+U single point (24 atoms, 144 k-points, spin-polarised): 22 s on 16 vCPUs (AMD EPYC).", "PBEsol+U search for the lowest filling of the orbitals, 2 runs (24 atoms, 3×3×3 k-mesh, spin-polarised, light settings): 15 s to 11 min each on 4 vCPUs.", "PBEsol+U relaxation (24 atoms, 36 k-points, spin-polarised, 5 steps): 40 s on 16 vCPUs (AMD EPYC).", "PBEsol+U single point with band energies, 3 runs (24 atoms, 144 k-points, spin-polarised): from 29 s (bands at 15 k-points) to 34 s (bands at 19 k-points) on 16 vCPUs (AMD EPYC), summing to 97 s.", "PBEsol+U DFPT permittivity and Born charges with their ground state (24 atoms, 36 k-points, spin-polarised): 3.9 min on 16 vCPUs (AMD EPYC).", "Together these used 3659 vCPU-hours."]}}